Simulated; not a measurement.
{"formula": "Cs3Ag2MnCl8", "space_group": "P-3m1", "property": "band gap", "method": {"name": "HSE06, without phonons or spin–orbit coupling", "program": "dft", "known_error": "In our tests HSE06 and r²SCAN disagreed on which magnets are half-metals, as on Co₂MnSi and Co₂FeSi, and we have no test of one spin's gap against measurement."}, "notes": ["HSE06 exaggerates a metal's splitting of the spins, and can make a half-metal of one that really has no such gap, or no moments.", "The calculation keeps the crystal's symmetry, so it could miss a gap that needs orbitals or charges to order, or atoms to pair.", "The remaining notes are on the crystal's structure and ground state.", "r²SCAN+U+rVV10 can choose the wrong magnetic order, or give one to a crystal that really has none."], "caution": "The crystal's structure or ground state is in some doubt; see the notes after the results.", "values": {"band_gap_eV": 0.0, "gap_of_one_spin_eV": 5.0, "sizes_of_the_largest_moments_within_atomic_spheres_μB": {"Mn": 4.17}}, "structure": {"cell": {"a": 7.089, "c": 9.803}, "sites": [["Cs", "1a", 0, 0, 0], ["Cs", "2d", "1/3", "2/3", 0.3708], ["Ag", "2d", "1/3", "2/3", 0.7977], ["Mn", "1b", 0, 0, 0.5], ["Cl", "2d", "1/3", "2/3", 0.0404], ["Cl", "6i", 0.1588, 0.8412, 0.6519]], "relaxed_in": "r²SCAN+U+rVV10 (U = 1.7 eV on Mn)", "starting_structure": "a calculated one from the Alexandria database"}, "ground_state": {"method": "r²SCAN+U+rVV10", "program": "dft", "energy_above_hull_meV_per_atom": 85, "band_gap_eV": 0.0, "magnetic_order": "ferromagnetic", "kind_of_order_is_decided_in_this_method": false}, "notes_on_the_results": {"notes": ["It is a half-metal in HSE06: the minority spin has a gap of 5.00 eV, with the Fermi level about 0.9 eV above the gap's lower edge.", "In r²SCAN+U+rVV10 it is a half-metal too.", "The remaining notes are on the crystal's structure and ground state.", "The magnetic order is undecided, since the lowest states are too close to rank with confidence.", "The Mn ions lie on a symmetry axis and, by a rough count from the net moment, may have their d level partly filled. Uniform strains that split it led to no clearly lower state, but no run started from a Jahn–Teller distortion that alternates from ion to ion. So r²SCAN+U+rVV10 could have missed a gap that needs such a distortion, or an order of the orbitals or charges.", "The ground state's Fermi level lies about 0.2 eV below a gap of about 3.3 eV, with 1 hole between them for every 14 atoms.", "The crystal comes out as a metal with its U, which suits insulators: a U favours moments, and an order of charges or orbitals that would open a gap can be missed."]}, "run_times": {"this_property": ["HSE06 single point with band energies (14 atoms, 36 k-points, bands at 5 k-points, spin-polarised): 2.5 min on 16 vCPUs (Intel Xeon).", "HSE06 single point with band energies (14 atoms, 36 k-points, bands at 5 k-points, spin-polarised): 89 s on 32 vCPUs (Intel Xeon).", "PBEsol+U single point, 2 runs (14 atoms, 9 k-points, spin-polarised): 12 to 14 s each on 4 vCPUs (Intel Xeon).", "PBEsol+U search for the lowest filling of the orbitals (14 atoms, 9 k-points, spin-polarised, light settings): 11 s on 4 vCPUs (Intel Xeon).", "Together these used 91 vCPU-minutes."]}}